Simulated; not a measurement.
{"formula": "C9H13ClN2O6", "space_group": "P2_1", "property": "orbital make-up of the electronic states", "method": {"name": "r²SCAN+rVV10, with Löwdin's projections of the states", "program": "our DFT code", "known_error": "In our tests on 61 crystals, our DFT code and VASP agreed within 0.05 eV on a centre and 1 point on a share nine times in ten, but another choice of orbitals often changes a share by 10 to 60% of itself, and typically moves a centre by 0.1 eV, or by 0.3 for an early metal's d and 0.7 for a metal's p."}, "notes": ["Our DFT code projects the states on free atoms' orbitals, made orthogonal by Löwdin's method, and our own script averages over energy, so counts and shares are approximate.", "A shell's centre is the mean energy of the middle 80% of its filled states, over all its element's atoms, and its marks are the means around their 10% and 90% points. Its count includes its share of the bonds, so a formally empty shell has one too.", "What a shell has below the lowest energy that is counted, as in the 2s bands of N, O and F, is left out, so its count can be short.", "Energies are from the valence-band top, and states are counted down to −12 eV. A shell may have gaps between its marks, so its centre is a mean and needn't be a level. Weight in a distant band can pull a mark far out, and the centre too.", "The shares of the highest filled and the lowest empty state are means over any states that are degenerate with them. Those within 0.3 eV can differ, since a flatter band nearby can outweigh that state.", "The rest of the states lies in shells that aren't named, such as most elements' outer s, or in no orbital, as between the atoms.", "The remaining notes are on the crystal's structure and ground state.", "In a crystal of molecules, the gap in r²SCAN+rVV10 was typically 35 to 45% narrower than by G₀W₀ in our tests."], "values": {"filled_shells": {"C 2p": {"electrons_per_atom": 2.6, "centre_eV": -4.38, "lower_mark_eV": -8.9, "upper_mark_eV": -0.5}, "H 1s": {"electrons_per_atom": 0.5, "centre_eV": -5.72, "lower_mark_eV": -9.1, "upper_mark_eV": -2.2}, "O 2p": {"electrons_per_atom": 4.6, "centre_eV": -3.28, "lower_mark_eV": -7.7, "upper_mark_eV": -0.6}, "N 2p": {"electrons_per_atom": 2.9, "centre_eV": -7.13, "lower_mark_eV": -8.6, "upper_mark_eV": -4.6}, "Cl 3p": {"electrons_per_atom": 5.7, "centre_eV": -0.51, "lower_mark_eV": -1.4, "upper_mark_eV": -0.2}}, "shares_within_0.3_eV_of_the_valence_band_top_percent": {"C 2p": 37, "O 2p": 35, "Cl 3p": 25, "H 1s": 1, "N 2p": 1, "the rest": 1}, "shares_within_0.3_eV_of_the_conduction_band_bottom_percent": {"O 2p": 42, "C 2p": 28, "N 2p": 26, "the rest": 3}, "shares_of_the_highest_filled_state_percent": {"C 2p": 86, "O 2p": 10, "Cl 3p": 3, "the rest": 1}, "shares_of_the_lowest_empty_state_percent": {"O 2p": 42, "C 2p": 29, "N 2p": 26, "the rest": 3}}, "structure": {"cell": {"a": 7.897, "b": 4.912, "c": 15.701, "beta": 104.48}, "sites": [["C", "2a", 0.0114, 0, 0.1655], ["C", "2a", 0.0913, 0.2379, 0.8552], ["C", "2a", 0.1648, 0.1133, 0.6734], ["C", "2a", 0.1685, 0.1474, 0.5865], ["C", "2a", 0.266, 0.2803, 0.7387], ["C", "2a", 0.2706, 0.2343, 0.8342], ["C", "2a", 0.275, 0.3503, 0.5659], ["C", "2a", 0.373, 0.4795, 0.7162], ["C", "2a", 0.3785, 0.5168, 0.6295], ["H", "2a", 0.0022, 0.1601, 0.9655], ["H", "2a", 0.0123, 0.0707, 0.8209], ["H", "2a", 0.084, -0.0465, 0.6901], ["H", "2a", 0.0926, 0.0192, 0.5348], ["H", "2a", 0.1738, 0.188, 0.2576], ["H", "2a", 0.1851, 0.3456, 0.9882], ["H", "2a", 0.1932, 0.01, 0.9678], ["H", "2a", 0.3041, 0.5397, 0.2144], ["H", "2a", 0.3153, 0.55, 0.3164], ["H", "2a", 0.3529, 0.3917, 0.8738], ["H", "2a", 0.4525, 0.6081, 0.7667], ["H", "2a", 0.4649, -0.0056, 0.8834], ["H", "2a", 0.4608, 0.6714, 0.6116], ["O", "2a", 0.0123, 0.1697, 0.1091], ["O", "2a", 0.0973, 0.018, 0.2482], ["O", "2a", 0.1855, 0.236, 0.4193], ["O", "2a", 0.3064, 0.43, 0.2665], ["O", "2a", 0.338, 0.9712, 0.8616], ["O", "2a", 0.3674, 0.5711, 0.4552], ["N", "2a", 0.121, 0.1851, 0.9504], ["N", "2a", 0.2766, 0.3876, 0.4742], ["Cl", "2a", 0.2939, 0.6807, 0.0785]], "relaxed_in": "r²SCAN+rVV10", "starting_structure": "a measured one from the Crystallography Open Database"}, "ground_state": {"method": "r²SCAN+rVV10", "program": "our DFT code", "energy_above_hull_meV_per_atom": 270, "magnetic_order": "none"}, "notes_on_the_results": {"notes": ["The remaining notes are on the crystal's structure and ground state.", "Its volume ends 6% smaller than in the measured structure from which it began. The calculation leaves out thermal and zero-point expansion."]}, "run_times": {"this_property": ["Our DFT code, r²SCAN+rVV10 single point with density of states (62 atoms, 60 k-points, 352-point k-mesh for the density of states): 3.9 min on 16 vCPUs (AMD EPYC)."]}}